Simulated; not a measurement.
{"step": "CH3* → CH2* + H*", "face": "ScSi(010)", "about": "Part of a network of reactions for the thermal atomic layer deposition of ScSi on itself. The slab was cut from the crystal at rev-vdW-DF2's lattice (a = 3.975, b = 9.870, c = 3.658 Å), and is 7.6 Å thick, with its lowest 50% of atoms held and Sc and Si outermost. In rev-vdW-DF2 it had the lowest surface energy of 26 endings of 9 low-index faces that aren't polar, each in its smallest cell, at chemical potentials midway between those of the film's equilibria with its two neighbouring solids. In rev-vdW-DF2's tests of this slab with Cl, CO and an adatom, a finer k-mesh than the energies' moved an energy of adsorption by up to 0.01 eV (0.6%), a wider cell (where the site was the same) by 0.007 eV (0.3%), and more held layers by 0.02 eV (1.1%), where the percentages are of those energies' mean size. Its low work function can bring the program's warning of density in the vacuum, but 7.5 Å more vacuum moved the energies of HN(CH₃)₂, CH₃ and Br by at most 0.001 eV (0.1% of their binding).", "method": "Plane-wave PAW DFT in our DFT code. rev-vdW-DF2 made the structures and vibrations, from starts that learned potentials proposed, and r²SCAN+rVV10, optB88-vdW and RPBE are single points on those structures. optB88-vdW is close kin to rev-vdW-DF2, so their agreement shows little, and RPBE has no dispersion, so it binds large fragments too weakly. A star marks what is adsorbed. Each fragment is alone in its cell on a clean face, where a film that grows is crowded and rough. Energies are electronic, with no zero-point energy unless they say so. The slab is Sc32Si32, with its lowest 32 atoms held, in a cell of 1.16 nm² by 22.5 Å, with a dipole correction. Its k-mesh is 2×2 shifted for structures and 3×3 for energies, which are extrapolated from a Gaussian smearing of 0.2 eV. Each energy had a search for lower electronic states. rev-vdW-DF2's also tested for a magnet, and the other methods have spin only where it found one. Wavenumbers are with the slab held still, so by the reduced mass the stretch of a bond to one of its atoms is too low, by up to about half where that atom is much the lighter. Reactants and products are each at their lowest found, and apart, from runs that aren't among those timed here. Atoms count as bonded within 1.22 times the sum of their covalent radii plus 0.1 Å, and hollows of different stacking aren't told apart.", "search": "The learned potential PET-MAD began 18 scans and 40 guesses with the bonds half made, and refined the lowest, which it also tried at 24 other places. Another learned potential climbed from 32 copies of the lowest tops. DFT tried 3 of the lowest paths, and a lower one may exist. Moves between sites and conformers are taken to be faster than the step. One calculator jumped between all these structures, which is the likely cause of any warning on its trajectory's energy.", "known_errors": ["Against 15 barriers of small molecules on Ru, Rh, Ir and NiAl, derived from measurements (three are those of functionals that match molecular beams, one of them RPBE), the mean absolute error was 0.41 eV (46% of the mean size) in rev-vdW-DF2, 0.50 (55%) in r²SCAN+rVV10, 0.35 (39%) in optB88-vdW and 0.16 (18%) in RPBE. On average rev-vdW-DF2 put the 7 from the gas 0.56 eV (77%) too low, the 5 splittings on the surface 0.29 eV (31%) too low and the 3 recombinations 0.28 eV (22%) too high. In rev-vdW-DF2, 29 differences between them of over 0.2 eV (0.87 on average) were 58% off, and 86% had the right sign. So rev-vdW-DF2 missed our pass mark (0.2 eV and 25%, with differences under 50% off and 85% right in sign). RPBE met it. Trends between faces are barely tested. No measured case had a halogen, a precursor or a large ligand, or was on Mo or a silicide.", "A random 162 steps were searched again on PET-MAD alone, about three times as hard and from another seed. In rev-vdW-DF2 its top was over 0.1 eV lower (about 14% of a typical barrier) in 24, and that much higher in 11. Only 10 of the lower ones were converged saddles that lead to the products, and those were at most 0.5 eV lower.", "As a test of the program alone, VASP made r²SCAN+rVV10 single points on the same structures for 1099 steps of smaller fragments without spin. Its barriers differed from our DFT code's by a mean 0.004 eV (0.6% of their mean size), and by at most 0.03."], "outcome": "The top is a saddle that was converged on DFT's forces, with a negative curvature along its mode. DFT relaxations from its two sides gave the structures before and after it. Those could stop at 0.05 eV/Å, so either may be a shelf and no true minimum.", "top_above_the_reactants_eV": {"rev-vdW-DF2": 1.61, "r²SCAN+rVV10": 1.73, "optB88-vdW": 1.63, "RPBE": 1.7, "range": "0.12 eV, 7% of their mean size (0.12 eV without RPBE)"}, "reaction_energy_eV": {"rev-vdW-DF2": 0.62, "r²SCAN+rVV10": 0.65, "optB88-vdW": 0.62, "RPBE": 0.77, "range": "0.15 eV, 23% of their mean size (0.03 eV without RPBE)", "signs": "agree"}, "rates": {"about": "By transition-state theory, at kT/h over the highest in free energy of the top and the two sides, with no tunnelling, diffusion or count of equivalent paths. Where two fragments meet, a constant is per site, and is to be multiplied by both coverages. The adsorbate's atoms vibrate harmonically on a rigid slab, with imaginary modes and those under 50 cm⁻¹ raised to that, which understates the entropy of what is loosely bound.", "°C": [200, 300, 400], "forward": {"rev-vdW-DF2_zero_point_change_to_the_top_eV": -0.18, "rev-vdW-DF2_prefactor_over_the_top_at_300_°C_per_s": "2.4e+12", "log10_rate_constant_per_s": {"rev-vdW-DF2": [-2.8, -0.1, 1.8], "r²SCAN+rVV10": [-4.1, -1.2, 0.9], "optB88-vdW": [-3.1, -0.4, 1.6], "RPBE": [-3.9, -1.0, 1.0], "range": [1.3, 1.1, 0.9], "range_without_RPBE": [1.3, 1.1, 0.9]}}, "backward": {"rev-vdW-DF2_zero_point_change_to_the_top_eV": -0.03, "rev-vdW-DF2_prefactor_over_the_top_at_300_°C_per_s": "8.8e+12", "log10_rate_constant_per_s": {"rev-vdW-DF2": [2.7, 4.5, 5.8], "r²SCAN+rVV10": [1.8, 3.7, 5.1], "optB88-vdW": [2.4, 4.3, 5.6], "RPBE": [3.2, 5.0, 6.2], "range": [1.4, 1.3, 1.1], "range_without_RPBE": [0.9, 0.8, 0.7]}}}, "in_rev-vdW-DF2": {"apart": {"CH3*": "C to 2 Sc", "CH2*": "C to 2 Sc and 1 Si", "H*": "H to 2 Sc"}, "along_the_path": {"before": {"eV_against_the_top_on_the_structures_mesh": -1.59, "parting_C1–H4_Å": 1.11, "bonded": "C to 2 Sc"}, "top": {"eV_against_the_top_on_the_structures_mesh": 0.0, "parting_C1–H4_Å": 1.81, "bonded": "C to 2 Sc; H to 1 Sc"}, "after": {"eV_against_the_top_on_the_structures_mesh": -0.35, "parting_C1–H4_Å": 2.69, "bonded": "C to 2 Sc; H to 2 Sc and 1 Si"}}, "at_the_top": {"bonds_to_the_slab_Å": {"C1–Sc(s)": [2.19, 2.41], "H4–Sc(s)": [1.99]}, "own_bonds_Å": {"C1–H2": 1.1, "C1–H3": 1.12}, "bader_charge_e": -1.22, "bader_charges_e": {"C1": -0.79, "H2": -0.03, "H3": -0.05, "H4": -0.34}, "work_function_eV": {"clean": 2.93, "with_it": 3.26}, "d_band_centre_of_the_bonded_atoms_when_clean_eV": 1.38, "largest_move_of_a_slab_atom_Å": 0.3, "wavenumbers_cm-1": "961i 199 223 360 446 562 635 698 1161 1279 2772 2952", "structure_Å": "C1 0.00 0.00 1.78; H2 -0.28 0.87 2.40; H3 0.33 -0.83 2.45; H4 -1.62 0.27 1.02; Sc(s) 1.50 1.04 0.20; Sc(s) -0.75 -1.31 0.19"}}, "run_times": ["a search for a fragment's poses with the learned potential PET-MAD (68 atoms): 67 s on 16 vCPUs (AMD EPYC).", "a search for a step's saddles with the learned potential PET-MAD (68 atoms): 423 s on 16 vCPUs (Intel Xeon).", "rev-vdW-DF2 search for a saddle and its ends in our DFT code, with the learned potential PET-MAD choosing the steps (68 atoms): 637 s on 16 vCPUs (AMD EPYC).", "rev-vdW-DF2 relaxation of a slab in our DFT code (64 atoms): 66 s on 16 vCPUs (Intel Xeon).", "rev-vdW-DF2 single point on a slab in our DFT code, with a search for lower electronic states, 3 runs (64 to 68 atoms): 38 to 287 s each on 16 vCPUs (AMD EPYC, Intel Xeon).", "r²SCAN+rVV10 single point on a slab in our DFT code, with a search for lower electronic states, 2 runs (64 to 68 atoms): 107 to 267 s each on 16 vCPUs (AMD EPYC, Intel Xeon).", "optB88-vdW single point on a slab in our DFT code, with a search for lower electronic states, 2 runs (64 to 68 atoms): 47 to 74 s each on 16 vCPUs (AMD EPYC).", "RPBE single point on a slab in our DFT code, with a search for lower electronic states, 2 runs (64 to 68 atoms): 52 to 60 s each on 16 vCPUs (Intel Xeon).", "searches for saddles and their ends with a learned potential, and not DFT (68 atoms): 16 s on one shared H100.", "rev-vdW-DF2 force constants of an adsorbate by finite differences in our DFT code (68 atoms): 263 s on 16 vCPUs (AMD EPYC)."]}